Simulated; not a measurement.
{"formula": "GeTe", "space_group": "R3m", "property": "point defect", "of": {"defect": "interstitial F"}, "method": {"name": "HSE06 supercell at one k-point, with the atoms relaxed from where r²SCAN+rVV10 left them after a search in PBEsol, and corrected for its size, with r²SCAN+rVV10's changes of energy in a larger supercell of 100 atoms", "program": "VASP 6.6.1, with our DFT code for the band gap and the permittivities, our DFT code for the step to the valence-band top and the gap's change on relaxing, and pydefect 0.10.1 for the correction", "known_error": "This sort of defect wasn't checked systematically, but donors' levels deeper than 0.1 eV were 0.3 eV from measured ones on average, and anion vacancies' 0.5 eV; those tests had no larger supercell and no relaxation in the hybrid. This method failed a later check on impurities in Ge, which was that check's only host with a gap under 1 eV. It missed 9 of 19 measured levels, and we allowed at most a fifth. With each missed one put at a band edge, it was off by 31% of the gap on average, and a guess of mid-gap by 24%. That leaves out 11 more, which it hadn't settled or hadn't been run for. Any check of this hybrid's levels against measurement, here or in the notes, used r²SCAN's step from the supercell's highest filled level to the valence-band top. None was repeated with the hybrid's own step, which is used here. That step is calculated in our DFT code, and is taken to be the same in VASP."}, "notes": ["Charges from +1 to −1 were calculated, in a supercell of 50 atoms whose images lie 10.8 Å apart. There, at one mean-value k-point, away from Γ, VASP relaxed nine defect structures with PBEsol, and then, with r²SCAN+rVV10, the best at each charge that the defect held. A relaxation stops, often at its first step in the second functional, once it is predicted to gain under 4 meV more in the first or 8 meV in the second, and that gain is counted. One that runs out of steps may have up to 50 meV left. The size correction (after Kumagai and Oba) uses a static permittivity of 39 to 104 by axis.", "Only its likeliest places were calculated, so a lower one may have been missed. Only the nearest neighbours are listed, so longer bonds may be left out.", "The remaining notes are on the crystal's structure and ground state.", "A real form can lie above another if it is made at high pressure or temperature. DFT can also misrank two forms, as r²SCAN puts rutile above anatase, and hcp Co above bcc.", "Without spin–orbit coupling, a narrow gap in r²SCAN+rVV10 of a compound of Sb, Te, Hg or Tl can be too wide as well as too narrow."], "caution": "Some of these results are doubtful; see the notes after them.", "structure": {"cell": {"a": 4.172, "c": 10.81}, "sites": [["Ge", "3a", 0, 0, 0], ["Te", "3a", 0, 0, 0.4677]], "relaxed_in": "r²SCAN+rVV10", "starting_structure": "a calculated one from the Materials Project"}, "values": {"host_band_gap_eV": 0.73, "stable_charges": [1, -1], "further_charges_may_be_stable": true, "transition_levels": [{"charges": "+1/-1", "above_valence_band_eV": 0.08, "below_conduction_band_eV": 0.65}]}, "ground_state": {"method": "r²SCAN+rVV10", "program": "our DFT code", "energy_above_hull_meV_per_atom": 24, "magnetic_order": "none"}, "notes_on_the_results": {"notes": ["VASP then relaxed the perfect cell and three of the defect's structures in HSE06, on the same lattice but without dispersion forces. The perfect cell's atoms moved by up to 0.01 Å, which gained 0.02 eV, and the defect's structures were given the same moves beforehand. The valence-band top is the perfect cell's highest level, moved by HSE06's own step from its k-point to the true top, and the gap of 0.7 eV is HSE06's by our DFT code. These values leave out spin–orbit coupling, which narrows the ground state's gap by 0.08 eV. The step from the perfect cell's highest filled level to the valence-band top is 0.48 eV, by two HSE06 runs in our DFT code: the relaxed perfect supercell at its one k-point, and the crystal's own cell on a k-mesh, with its atoms given that part of the supercell's moves which keeps the crystal's symmetry. Having only one k-point shifts that level, usually downwards through the exact exchange, and counting the step from it cancels that error.", "With r²SCAN+rVV10, VASP also relaxed the states that are stable or nearly so in a larger supercell, of 100 atoms whose images lie 14.0 Å apart, and corrected them likewise. That changed their energies by +0.06 eV at +1, 0.00 eV at 0 and −0.09 eV at −1. HSE06 wasn't run in that cell, and its energies at those charges are given the same changes.", "As the Fermi level rises through the gap, the defect's charge goes from +1 to −1. (+1/−1) lies 0.08 eV above the valence-band top and 0.65 eV below the conduction-band bottom. It takes more than one electron at once, but there the charge 0 lies 0.08 eV higher by a hydrogen-like estimate, so near that a negative U isn't shown.", "Counting from the valence-band top, the study from r²SCAN+rVV10's energies, in the same gap, has (+1/−1) at 0.01 eV.", "At a charge of −1, it has 3 Ge at 2.22 to 2.37 Å. At a charge of +1, it has 1 Ge at 1.90 Å and 1 Te at 2.27 Å, and one Te atom has moved 0.9 Å away from it.", "The defect's own relaxation in HSE06 gained 0.02 eV at +1, 0.02 eV at 0 and 0.01 eV at −1.", "The level (+1/−1) lies so near the valence-band top that the charge +1 may not be stable.", "The functionals r²SCAN+rVV10 and HSE06 agree that this defect can turn positive (a donor level) or negative (an acceptor level), and that it is stable at a charge of +1 and −1. A level counts here however deep it is, and needn't dope the crystal. Further charges may be stable in each. The one level that can be compared is (+1/−1): r²SCAN+rVV10 and HSE06 put it 1% and 11% of the way up their gaps, and differ by 10% of the gap. These results aren't independent: the hybrid starts from r²SCAN+rVV10's structures and spins and tries no other charge, and r²SCAN+rVV10 takes HSE06's band edges. The defect wasn't calculated in DD-RSH-CAM.", "The remaining notes are on the crystal's structure and ground state.", "The crystal lies 24 meV per atom above another structure of this formula, one from Alexandria in space group R-3m, whose strongest bonds, judged by their lengths, form layers."]}, "run_times": {"this_property": ["Our DFT code, r²SCAN single point, 2 runs (2 atoms): 4 s (9×9×9 k-mesh) and 7 s (196 k-points) on 4 vCPUs (Intel Xeon).", "Our DFT code, r²SCAN single point with band energies, 4 runs (2 atoms): from 4 s (432 k-points, bands at 45 k-points) to 12 s (432 k-points, bands at 249 k-points) on 4 vCPUs, summing to 24 s.", "Our DFT code, HSE06 single point with band energies (2 atoms, 7×7×7 k-mesh, bands at 8 k-points): 24 s on 16 vCPUs (AMD EPYC).", "Our DFT code, r²SCAN DFPT Γ-point phonons, permittivity and Born charges with their ground state (2 atoms, 9×9×9 k-mesh, 18×18×18 k-mesh for the density and further k-points of its own for the field's response): 2.0 min on 4 vCPUs (AMD EPYC).", "pydefect, finite-size charge corrections, 13 runs: 2 to 4 s each on 4 vCPUs (AMD EPYC), summing to 41 s.", "Our DFT code, HSE06 single point of the perfect supercell for the step to the valence-band top (50 atoms, 1 k-point): 43 s on 16 vCPUs (Intel Xeon).", "Our DFT code, HSE06 single point with band edges, on the relaxed atoms, for the step to the valence-band top (2 atoms, 448 k-points): 36 s on 16 vCPUs (Intel Xeon).", "Our DFT code, HSE06 single point with band edges for the step to the valence-band top (2 atoms, 448 k-points): 7 s on 16 vCPUs (Intel Xeon).", "Its runs, timed or not, include those on the perfect crystal, and the semilocal search for the defect's structures."]}}